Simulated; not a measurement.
{"formula": "CaNbO2N", "space_group": "P2_1/c", "property": "effective masses", "method": {"name": "r²SCAN without spin–orbit coupling or phonons, as the bare bands' conductivity masses, averaged over each edge's carriers at 300 K", "program": "The DFT code and BoltzTraP2 26.3.1"}, "notes": ["A carrier's mass is the harmonic mean over directions.", "The distance to the next band is the least at one k-point, among the states within 0.1 eV of the edge."], "caution": "Some of these results are doubtful; see the notes after them.", "values": {"electron_mass_mₑ": 0.51, "electron_masses_by_direction_mₑ": {"along b": 0.42, "at 12° from a": 0.51, "at 12° from the normal to the ab plane": 0.62}, "electron_density_of_states_mass_mₑ": 0.72, "effective_density_of_conduction_states_at_300_K_per_cm3": 1.5e+19, "conduction_bottom_at": "Γ", "distance_to_the_next_conduction_band_eV": 0.0, "hole_mass_mₑ": 0.63, "hole_masses_by_direction_mₑ": {"along b": 0.39, "along a": 0.47, "normal to the ab plane": 11}, "hole_density_of_states_mass_mₑ": 1.6, "effective_density_of_valence_states_at_300_K_per_cm3": 4.9e+19, "valence_top_at": "Γ", "distance_to_the_next_valence_band_eV": 0.0}, "structure": {"cell": {"a": 5.52, "b": 5.644, "c": 9.576, "beta": 124.98}, "sites": [["Ca", "4e", 0.234, 0.0441, 0.7469], ["Nb", "2a", 0, 0, 0], ["Nb", "2d", 0.5, 0, 0.5], ["O", "4e", 0.2363, 0.712, 0.448], ["O", "4e", 0.3422, 0.0245, 0.2505], ["N", "4e", 0.1682, 0.2139, 0.4555]], "relaxed_in": "r²SCAN", "starting_structure": "a calculated one from the Materials Project"}, "ground_state": {"method": "r²SCAN", "program": "dft", "energy_above_hull_meV_per_atom": 62, "magnetic_order": "none"}, "notes_on_the_results": {"notes": ["The gap of these bands, 1.00 eV, is well under HSE06's with spin–orbit coupling, 1.77, so their edges may be other states than the real ones, or have other shapes.", "The remaining notes are on the crystal's structure and ground state.", "At its size, the gap in r²SCAN is typically 20 to 40% too narrow, by our tests, and can be under half the real one."], "on_the_method": {"known_error": "These bands' gap is far from HSE06's, which our tests don't cover, and a light band's mass can then be off by a factor of two or more."}}, "run_times": {"this_property": ["r²SCAN single point with band energies, 6 runs (20 atoms, 36 k-points): from 11 s (bands at 67 k-points) to 21 s (bands at 320 k-points) on 16 vCPUs (AMD EPYC), summing to 95 s.", "BoltzTraP2, band interpolation and Boltzmann transport (20 atoms, 6 bands, 721 irreducible k-points): 25 s on 4 vCPUs (AMD EPYC).", "Together these used 27 vCPU-minutes."]}}